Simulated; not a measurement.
{"formula": "MgZnO2", "space_group": "I-42d", "property": "Seebeck coefficient against doping and temperature", "of": {"carriers": "electrons"}, "method": {"name": "Boltzmann equation at a constant relaxation time, on HSE06's bands with spin–orbit coupling, as our own script fitted them to its levels and r²SCAN's", "program": "The DFT code and BoltzTraP2 26.3.1", "known_error": "In our only tests with gaps over 1 eV in r²SCAN, on three oxides and TiCoSb, whose gaps reach 2.2 eV, it fell short of all 14 measured coefficients, typically by a third."}, "notes": ["BoltzTraP2 interpolated the bands from 137 k-points that symmetry leaves distinct, and misses further points near the edges by about 1 meV.", "Each mass is that of one parabolic band with as many electrons and the same conductivity or Seebeck coefficient.", "The values without an axis are for grains of all orientations side by side.", "While one sign of carrier conducts, the coefficient depends on how the relaxation time changes with energy, and not on its length. The second set of values has scattering in proportion to the density of states, which in doped crystals missed measurements by more, nearly always falling short, and sometimes had the wrong sign.", "The highest power factor is sought among the dopings of 10¹⁷ to 10²¹ per cm³ that give the coefficient the carriers' own sign, and leave the Fermi level within 0.5 eV of the gap.", "Doping only moves the Fermi level in the static crystal's bands, which is crude at 10²¹ per cm³. Phonon drag and polarons are left out, and whether the crystal can be so doped or so heated isn't calculated.", "The remaining notes are on the crystal's structure and ground state.", "The gap in r²SCAN is typically 20 to 30% too narrow, by our tests."], "caution": "Some of these results are doubtful; see the notes after them.", "values": {"net_doping_per_cm3": [1e+18, 1e+19, 1e+20, 1e+21], "seebeck_coefficient_microvolt_per_K": {"300 K": [-348, -164, -46, null], "600 K": [-438, -245, -88, null], "900 K": [-492, -296, -124, null]}, "seebeck_coefficient_with_scattering_by_density_of_states_microvolt_per_K": {"300 K": [-299, -124, -27, null], "600 K": [-389, -199, -56, null], "900 K": [-441, -247, -84, null]}, "seebeck_coefficient_by_axis_microvolt_per_K": {"a": {"300 K": [-348, -164, -46, null], "600 K": [-438, -245, -88, null], "900 K": [-492, -296, -124, null]}, "c": {"300 K": [-348, -163, -46, null], "600 K": [-438, -245, -88, null], "900 K": [-492, -296, -124, null]}}, "conductivity_over_relaxation_time_1e18_per_ohm_m_s": {"300 K": [0.086, 0.85, 7.9, null], "600 K": [0.084, 0.83, 7.8, null], "900 K": [0.081, 0.81, 7.7, null]}, "conductivity_over_relaxation_time_by_axis_1e18_per_ohm_m_s": {"a": {"300 K": [0.086, 0.85, 7.9, null], "600 K": [0.084, 0.83, 7.8, null], "900 K": [0.081, 0.81, 7.7, null]}, "c": {"300 K": [0.086, 0.85, 7.9, null], "600 K": [0.083, 0.83, 7.8, null], "900 K": [0.081, 0.81, 7.7, null]}}, "fermi_level_above_the_conduction_band_bottom_eV": {"300 K": [-0.04, 0.04, 0.23, null], "600 K": [-0.13, 0.0, 0.22, null], "900 K": [-0.25, -0.06, 0.2, null]}, "conductivity_mass_in_electron_masses": {"300 K": [0.33, 0.33, 0.36, null], "600 K": [0.34, 0.34, 0.36, null], "900 K": [0.35, 0.35, 0.37, null]}, "seebeck_mass_in_electron_masses": {"300 K": [0.32, 0.32, 0.33, null], "600 K": [0.32, 0.33, 0.33, null], "900 K": [0.33, 0.33, 0.34, null]}, "highest_power_factor_over_relaxation_time_1e10_W_per_m_K2_s": {"300 K": 2.3, "600 K": 6.5, "900 K": 12}, "doping_at_that_power_factor_per_cm3": {"300 K": 2e+19, "600 K": 5e+19, "900 K": 9e+19}, "seebeck_coefficient_at_that_power_factor_microvolt_per_K": {"300 K": -130, "600 K": -132, "900 K": -133}, "gap_of_these_bands_eV": 3.75}, "structure": {"cell": {"a": 4.541, "c": 9.161}, "sites": [["Mg", "4a", 0, 0, 0], ["Zn", "4b", 0, 0, 0.5], ["O", "8d", 0.2472, 0.25, 0.125]], "relaxed_in": "r²SCAN", "starting_structure": "a calculated one from the Alexandria database"}, "ground_state": {"method": "r²SCAN", "program": "dft", "energy_above_hull_meV_per_atom": 69, "magnetic_order": "none"}, "notes_on_the_results": {"notes": ["The bands are r²SCAN's, corrected by a fit to HSE06's own levels at 48 k-points. Near the edges the fit misses a point that is left out of it by about 2 meV, on average.", "The bands have a gap of 3.75 eV, against a gap of 2.57 eV in r²SCAN with spin–orbit coupling.", "Within 0.3 eV of their bottom, the conduction bands have minima at Γ (one valley).", "A null Seebeck coefficient at one doping is where the Fermi level would lie over 0.5 eV beyond the gap, which wasn't calculated.", "The remaining notes are on the crystal's structure and ground state.", "Another structure of this formula, one from the Materials Project in space group R-3m, lies 19 meV per atom below the crystal."]}, "run_times": {"this_property": ["r²SCAN+SOC single point with band energies, 2 runs (8 atoms, 5×5×5 k-mesh): 9 s (bands at 48 k-points) and 12 s (bands at 88 k-points) on 16 vCPUs (AMD EPYC).", "r²SCAN+SOC single point with band energies, 3 runs (8 atoms, 5×5×5 k-mesh): from 12 s to 16 s (both of those: bands at 12 k-points) on 4 vCPUs, summing to 43 s.", "Gaussian-process model of a hybrid's correction to the bands, 3 runs: 1 to 2 s each on 4 vCPUs (Intel Xeon), summing to 5 s.", "HSE06+SOC single point with band energies, 2 runs (8 atoms, 75 k-points, light settings): 58 s (bands at 20 k-points) and 71 s (bands at 16 k-points) on 16 vCPUs (AMD EPYC).", "BoltzTraP2, band interpolation and Boltzmann transport (8 atoms, 14 bands, 137 irreducible k-points): 10 s on 4 vCPUs (Intel Xeon).", "BoltzTraP2, band interpolation and search for valleys (8 atoms, 14 bands, 137 irreducible k-points): 4 s on 4 vCPUs (Intel Xeon).", "Together these used 44 vCPU-minutes."]}}